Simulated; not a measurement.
{"formula": "BiScSe3", "space_group": "P2_1/m", "property": "Seebeck coefficient against doping and temperature", "of": {"carriers": "holes"}, "method": {"name": "Boltzmann equation at a constant relaxation time, on HSE06's bands with spin–orbit coupling, as our own script fitted them to its levels and r²SCAN's", "program": "The DFT code and BoltzTraP2 26.3.1", "known_error": "In our tests on 16 doped crystals with gaps under 1 eV in r²SCAN, it missed 66 measured coefficients by 20 μV/K in the median, and nine in ten by under 70. Our checks add no k-points between the lines that a note describes, so a value can occasionally be off by several times what they show, above all where many bands cross near an edge, as in a supercell."}, "notes": ["Each mass is that of one parabolic band with as many holes and the same conductivity or Seebeck coefficient. Those are of the holes alone, and count the undoped crystal's own among them.", "The values without an axis are for grains of all orientations side by side. In so low a symmetry the axes are the conductivity's principal ones, which are found anew at each doping and temperature.", "While one sign of carrier conducts, the coefficient depends on how the relaxation time changes with energy, and not on its length. The second set of values has scattering in proportion to the density of states, which in doped crystals missed measurements by more, nearly always falling short, and sometimes had the wrong sign.", "The highest power factor is sought among the dopings of 10¹⁷ to 10²¹ per cm³ that give the coefficient the carriers' own sign, and leave the Fermi level within 0.5 eV of the gap.", "Doping only moves the Fermi level in the static crystal's bands, which is crude at 10²¹ per cm³. Phonon drag and polarons are left out, and whether the crystal can be so doped or so heated isn't calculated.", "The remaining notes are on the crystal's structure and ground state.", "Without spin–orbit coupling, the gap in r²SCAN+rVV10 of a compound of Pb, Bi or Po can be far wider than the real one, as it is in PbTe and Bi₂Te₃.", "With spin–orbit coupling a gap in r²SCAN+rVV10 is usually too narrow, so it needn't be nearer the real one than the gap without."], "caution": "Some of these results are doubtful; see the notes after them.", "structure": {"cell": {"a": 6.723, "b": 3.975, "c": 10.41, "beta": 100.09}, "sites": [["Bi", "2e", 0.1511, 0.25, 0.1483], ["Sc", "2e", 0.2656, 0.25, 0.5148], ["Se", "2e", 0.5364, 0.25, 0.3467], ["Se", "2e", 0.7367, 0.25, 1.0144], ["Se", "2e", 0.9466, 0.25, 0.6388]], "relaxed_in": "r²SCAN+rVV10", "starting_structure": "a calculated one from the Alexandria database"}, "values": {"net_doping_per_cm3": [1e+18, 1e+19, 1e+20, 1e+21], "seebeck_coefficient_microvolt_per_K": {"300 K": [471, 274, 91, 26], "600 K": [541, 343, 152, 49], "900 K": [429, 390, 201, 75]}, "seebeck_coefficient_with_scattering_by_density_of_states_microvolt_per_K": {"300 K": [454, 257, 72, -14], "600 K": [511, 313, 116, -27], "900 K": [379, 344, 149, -16]}, "seebeck_coefficient_by_axis_microvolt_per_K": {"best conducting": {"300 K": [463, 265, 81, 30], "600 K": [524, 326, 132, 62], "900 K": [435, 363, 170, 95]}, "second": {"300 K": [498, 299, 109, 32], "600 K": [567, 370, 176, 50], "900 K": [370, 418, 229, 66]}, "third": {"300 K": [476, 281, 107, 12], "600 K": [567, 370, 185, 29], "900 K": [506, 431, 243, 57]}}, "conductivity_over_relaxation_time_1e18_per_ohm_m_s": {"300 K": [0.057, 0.56, 5.3, 28], "600 K": [0.052, 0.52, 4.9, 26], "900 K": [0.059, 0.45, 4.2, 24]}, "conductivity_over_relaxation_time_by_axis_1e18_per_ohm_m_s": {"best conducting": {"300 K": [0.11, 1.1, 9.9, 31], "600 K": [0.096, 0.95, 8.4, 30], "900 K": [0.096, 0.75, 6.6, 28]}, "second": {"300 K": [0.032, 0.33, 3.8, 30], "600 K": [0.036, 0.37, 3.8, 29], "900 K": [0.051, 0.36, 3.6, 26]}, "third": {"300 K": [0.023, 0.23, 2.3, 21], "600 K": [0.024, 0.24, 2.4, 21], "900 K": [0.031, 0.24, 2.4, 19]}}, "undoped_seebeck_coefficient_microvolt_per_K": {"600 K": 18, "900 K": 30}, "undoped_seebeck_coefficient_with_scattering_by_density_of_states_microvolt_per_K": {"600 K": -84, "900 K": -1}, "undoped_seebeck_coefficient_by_axis_microvolt_per_K": {"best conducting": {"600 K": 109, "900 K": 61}, "second": {"600 K": -245, "900 K": -130}, "third": {"600 K": 319, "900 K": 312}}, "undoped_conductivity_over_relaxation_time_1e18_per_ohm_m_s": {"600 K": 0.0015, "900 K": 0.037}, "undoped_conductivity_over_relaxation_time_by_axis_1e18_per_ohm_m_s": {"best conducting": {"600 K": 0.0024, "900 K": 0.057}, "second": {"600 K": 0.0015, "900 K": 0.039}, "third": {"600 K": 0.00057, "900 K": 0.016}}, "undoped_carriers_of_each_sign_per_cm3": {"600 K": 1.5e+16, "900 K": 4.3e+17}, "fermi_level_below_the_valence_band_top_eV": {"300 K": [-0.08, -0.02, 0.08, 0.37], "600 K": [-0.21, -0.09, 0.06, 0.35], "900 K": [-0.36, -0.19, 0.01, 0.32]}, "conductivity_mass_in_electron_masses": {"300 K": [0.5, 0.5, 0.53, 1.0], "600 K": [0.54, 0.54, 0.58, 1.1], "900 K": [0.62, 0.63, 0.67, 1.2]}, "seebeck_mass_in_electron_masses": {"300 K": [0.84, 0.83, 0.7, 0.87], "600 K": [0.72, 0.72, 0.67, 0.83], "900 K": [0.71, 0.7, 0.7, 0.86]}, "highest_power_factor_over_relaxation_time_1e10_W_per_m_K2_s": {"300 K": 5.6, "600 K": 11, "900 K": 18}, "doping_at_that_power_factor_per_cm3": {"300 K": 4e+19, "600 K": 9e+19, "900 K": 2e+20}, "seebeck_coefficient_at_that_power_factor_microvolt_per_K": {"300 K": 165, "600 K": 164, "900 K": 161}, "gap_of_these_bands_eV": 0.84}, "ground_state": {"method": "r²SCAN+rVV10", "program": "dft", "energy_above_hull_meV_per_atom": 35, "magnetic_order": "none"}, "notes_on_the_results": {"notes": ["The bands are r²SCAN's, corrected by a fit to HSE06's own levels at 38 k-points. Near the edges the fit misses a point that is left out of it by about 5 meV, on average.", "The bands have a gap of 0.84 eV, against a gap of 0.64 eV in r²SCAN with spin–orbit coupling. HSE06 was made self-consistent on a thin k-mesh, which can widen a narrow gap by about 0.05 eV.", "Within 0.3 eV of their top, the valence bands have maxima at a point near k = (0.12, 0, 0.44) (2 valleys) and at Γ (one valley, 0.28 eV lower). Here k is in the reciprocal axes of the conventional cell. Valleys with a barrier of under 15 meV between them count as one. Where two bands cross, the interpolation can make the crossing look like a valley.", "The sums count the calculated bands' states within 1.2 eV of the band edges, with BoltzTraP2's limit on the Fermi function's argument (fd._FD_XMAX) set to 60. For the second set, our script finds the mean squared velocity at each energy in bins of 0.005 meV, on up to eight randomly shifted k-meshes.", "BoltzTraP2 interpolated the bands from 782 k-points that symmetry leaves distinct, and misses further points near the edges by about 1 meV. The crystal's lattice planes lie up to 10.2 Å apart, so each k-point near a band edge was put on a line of 12 across the zone, at right angles to those planes. As a check, the sums were repeated with lines of half as many, and with a Fourier series that is smoother from one line to the next, each time with other random shifts. That changes the given tables of Seebeck coefficients and conductivities by 1% or less, with a coefficient's size taken as at least 86 μV/K and at most 500.", "The undoped crystal's own electrons and holes change the coefficient by 10 μV/K or more up to 10¹⁸ per cm³ at 900 K, and the second set's often at heavier doping and lower temperature too. Those values hang on the gap, and on giving electrons and holes the same relaxation time.", "The undoped values hang on the gap, and the coefficient above all on the assumption that electrons and holes have the same relaxation time. At 600 and 900 K the two sets disagree even in its sign, so the bands alone don't settle it. At 600 K they hold only for a perfect crystal, since a real one's defects can outnumber so few carriers. At 300 K so few carriers cross the gap that they aren't given."]}, "run_times": {"this_property": ["r²SCAN single point, 2 runs (10 atoms): 5 s (36 k-points) and 10 s (150 k-points) on 4 vCPUs (AMD EPYC 9R45).", "r²SCAN single point with band energies, 4 runs (10 atoms, 36 k-points): from 10 s (bands at 25 k-points) to 14 s (bands at 84 k-points) on 4 vCPUs, summing to 49 s.", "r²SCAN+SOC single point with band energies, 12 runs (10 atoms, 36 k-points): from 17 s (bands at 8 k-points) to 73 s (bands at 93 k-points) on 16 vCPUs, summing to 9.3 min.", "Gaussian-process model of a hybrid's correction to the bands, 3 runs: 2 s each on 4 vCPUs (AMD EPYC), summing to 6 s.", "HSE06+SOC single point with band energies, 3 runs (10 atoms, 18 k-points, light settings): from 2.0 min (bands at 9 k-points) to 2.5 min (bands at 12 k-points) on 16 vCPUs (AMD EPYC), summing to 7.0 min.", "BoltzTraP2, band interpolation and Boltzmann transport, 3 runs (10 atoms, 7 bands): from 10 s (680 irreducible k-points) to 12 s (782 irreducible k-points) on 4 vCPUs (AMD EPYC), summing to 32 s.", "BoltzTraP2, band interpolation and search for valleys (10 atoms, 7 bands, 327 irreducible k-points): 4 s on 4 vCPUs (AMD EPYC).", "Together these used 4.5 vCPU-hours."]}}